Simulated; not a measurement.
{"step": "C2H4* → CH2CH* + H*", "covered_by": "C*, 4 in the cell, or 4.0 a nm²", "face": "Rh(111)", "about": "Part of a network of reactions for the thermal atomic layer deposition of Rh on itself. The slab was cut from the crystal at rev-vdW-DF2's lattice (a = 3.811 Å), and is 6.6 Å thick, with its lowest 50% of atoms held. In rev-vdW-DF2's tests of this slab with Cl, CO and an adatom, a finer k-mesh than the energies' moved an energy of adsorption by up to 0.01 eV (0.6%), a wider cell (where the site was the same) by 0.04 eV (2.1%), and more held layers by 0.06 eV (3.0%), where the percentages are of those energies' mean size. The clean slab has no moment in rev-vdW-DF2, but r²SCAN+rVV10 has a magnetic state that is 3 meV an atom lower, which isn't used.", "method": "Plane-wave PAW DFT in our DFT code. rev-vdW-DF2 made the structures and vibrations, from starts that learned potentials proposed, and r²SCAN+rVV10, optB88-vdW and RPBE are single points on those structures. optB88-vdW is close kin to rev-vdW-DF2, so their agreement shows little. RPBE has no dispersion, so it binds large fragments too weakly, to the slab and to each other. A star marks what is adsorbed. Energies are electronic, with no zero-point energy unless they say so. PET-MAD ran with D3 dispersion. The slab is Rh64, with its lowest 32 atoms held, in a cell of 1.01 nm² by 22.5 Å, with a dipole correction. Its k-mesh is 2×2 shifted for structures and 3×3 shifted for energies, which are extrapolated from a Gaussian smearing of 0.2 eV. Each energy had a search for lower electronic states. rev-vdW-DF2's also tested for a magnet, and the other methods have spin only where it found one. In a bond or a structure the slab's atoms are marked (s) and the layer's (l), and z is from the slab's highest atom under the layer alone. Atoms count as bonded within 1.22 times the sum of their covalent radii plus 0.1 Å, and hollows of different stacking aren't told apart. Wavenumbers are with the slab held still, so by the reduced mass the stretch of a bond to one of its atoms is too low, by up to about half where that atom is much the lighter. The layer is held still too, so the stretch of a heavy atom's bond to one of its light atoms can be several times too low. The layer's copies are spectators, and whatever the equation names is added to them. Every structure has that same count, which stay whole on the slab but are arranged anew, and its energy is taken against the layer alone, as its own search arranged it, which needn't be the lowest way. What is added can squeeze the spectators into the rest of a small cell, which can cost more than on a wide face at this coverage. Only a metal atom that is added, bare or in a complex, may bond to spectators, and not if one of its ligands is their like. Any other bond to one counts as another species, and so as another step. Whether such a layer would form, or last at a process's temperature, isn't tested here. Each reactant and product is at its lowest found, in a cell of its own with the whole layer.", "the_layer_alone_in_rev-vdW-DF2": {"copies_by_their_bonds": {"C to 3 Rh": 4}}, "search": "The learned potential PET-MAD began 18 scans and 40 guesses with the bonds half made, tried tops in 64 further arrangements of the spectators, and refined the lowest. DFT tried 3 of its lowest paths, and a lower one may exist. Moves between sites, of the spectators too, are taken to be faster than the step.", "known_errors": ["Against 15 barriers of small molecules on Ru, Rh, Ir and NiAl, derived from measurements (three are those of functionals that match molecular beams, one of them RPBE), the mean absolute error was 0.41 eV (46% of the mean size) in rev-vdW-DF2, 0.50 (55%) in r²SCAN+rVV10, 0.35 (39%) in optB88-vdW and 0.16 (18%) in RPBE. On average rev-vdW-DF2 put the 7 from the gas 0.56 eV (77%) too low, the 5 splittings on the surface 0.29 eV (31%) too low and the 3 recombinations 0.28 eV (22%) too high. In rev-vdW-DF2, 29 differences between them of over 0.2 eV (0.87 on average) were 58% off, and 86% had the right sign. So rev-vdW-DF2 missed our pass mark (0.2 eV and 25%, with differences under 50% off and 85% right in sign). RPBE met it. Trends between faces are barely tested. No measured case had a halogen, a precursor or a large ligand, or was on Mo or a silicide.", "That check is of clean faces. Among spectators only two values were checked, water's binding among O on Ru and CO's barrier to burning among O on Rh (with 0.44 of a layer, against the measured 0.5), and the mean absolute error was 0.18 eV (20% of the mean size) in rev-vdW-DF2, 0.33 (37%) in r²SCAN+rVV10, 0.18 (21%) in optB88-vdW and 0.27 (30%) in RPBE. These are too few for a pass.", "A lower arrangement may exist. A fragment that is no step's reactant has seldom had such a start.", "Of 161 random states and tops on covered faces, a search twice as long from another seed found one lower by over 0.1 eV for 29 (18%), by 1.12 eV at most, and only a higher one for 25. It found one for 1 of the 2 that had none.", "In 14 random cases with no spin in the narrower cells, VASP's r²SCAN+rVV10 gave the saddles' heights over their two ends within 0.008 eV of this program's on average (1.0% of their mean size), and 0.04 eV at worst."], "outcome": "The top is a saddle that was converged on DFT's forces, with a negative curvature along its mode. DFT relaxations from its two sides gave the structures before and after it. Those could stop at 0.05 eV/Å, so either may be a shelf and no true minimum.", "top_above_the_reactants_eV": {"covered": {"rev-vdW-DF2": 0.57, "r²SCAN+rVV10": 0.57, "optB88-vdW": 0.71, "RPBE": 0.81, "range": "0.24 eV, 36% of their mean size (0.14 eV without RPBE)"}, "clean": {"rev-vdW-DF2": 0.45, "r²SCAN+rVV10": 0.44, "optB88-vdW": 0.56, "RPBE": 0.62}}, "top_above_the_free_molecule_eV": {"covered": {"rev-vdW-DF2": -0.53, "r²SCAN+rVV10": -0.74, "optB88-vdW": -0.4, "RPBE": 0.43, "range": "1.17 eV, 223% of their mean size (0.34 eV without RPBE)", "signs": "differ, but only by RPBE's"}, "clean": {"rev-vdW-DF2": -0.81, "r²SCAN+rVV10": -1.05, "optB88-vdW": -0.67, "RPBE": 0.1}}, "top_above_the_products_eV": {"covered": {"rev-vdW-DF2": 0.42, "r²SCAN+rVV10": 0.45, "optB88-vdW": 0.42, "RPBE": 0.43, "range": "0.03 eV, 7% of their mean size (0.03 eV without RPBE)"}, "clean": {"rev-vdW-DF2": 0.52, "r²SCAN+rVV10": 0.62, "optB88-vdW": 0.48, "RPBE": 0.49}}, "reaction_energy_eV": {"covered": {"rev-vdW-DF2": 0.15, "r²SCAN+rVV10": 0.12, "optB88-vdW": 0.29, "RPBE": 0.38, "range": "0.26 eV, 111% of their mean size (0.17 eV without RPBE)", "signs": "agree"}, "clean": {"rev-vdW-DF2": -0.07, "r²SCAN+rVV10": -0.17, "optB88-vdW": 0.08, "RPBE": 0.13}}, "rise_of_the_top_from_the_clean_face_eV": {"rev-vdW-DF2": 0.28, "r²SCAN+rVV10": 0.31, "optB88-vdW": 0.27, "RPBE": 0.33, "range": "0.06 eV, 20% of their mean size (0.04 eV without RPBE)", "signs": "agree"}, "rates": {"about": "By transition-state theory, at kT/h over the highest in free energy of the top and the two sides, with no tunnelling, diffusion or count of equivalent paths. Where two fragments meet, a constant is per site, and is to be multiplied by both coverages. The adsorbate's atoms vibrate harmonically on a rigid slab, with imaginary modes and those under 50 cm⁻¹ raised to that, which understates the entropy of what is loosely bound. They leave out the layer's own vibrations and the entropy of its arrangements.", "°C": [200, 300, 400], "forward": {"rev-vdW-DF2_zero_point_change_to_the_top_eV": -0.17, "rev-vdW-DF2_prefactor_over_the_top_at_300_°C_per_s": "1.1e+12", "log10_rate_constant_per_s": {"rev-vdW-DF2": [7.7, 8.5, 9.1], "r²SCAN+rVV10": [7.8, 8.5, 9.1], "optB88-vdW": [6.2, 7.3, 8.0], "RPBE": [5.2, 6.4, 7.3], "range": [2.6, 2.1, 1.8], "range_without_RPBE": [1.6, 1.2, 1.1]}}, "backward": {"rev-vdW-DF2_zero_point_change_to_the_top_eV": 0.0, "rev-vdW-DF2_prefactor_over_the_top_at_300_°C_per_s": "1.2e+13", "log10_rate_constant_per_s": {"rev-vdW-DF2": [8.5, 9.4, 9.9], "r²SCAN+rVV10": [8.3, 9.2, 9.8], "optB88-vdW": [8.6, 9.4, 10.0], "RPBE": [8.4, 9.3, 9.9], "range": [0.3, 0.2, 0.2], "range_without_RPBE": [0.3, 0.2, 0.2]}}, "from_the_gas": {"about": "Of an ideal gas that is trapped at every collision, and then either leaves or takes this step, on 15 sites a nm². It assumes a free way to where the path begins, which may be a ready hole in the layer, so the real chance may be orders of magnitude lower.", "collisions_per_site_and_s_at_10_Pa": [15000.0, 14000.0, 13000.0], "log10_chance_per_collision_if_the_way_in_is_free": {"rev-vdW-DF2": [0.0, 0.0, -0.1], "r²SCAN+rVV10": [0.0, 0.0, 0.0], "optB88-vdW": [0.0, -0.2, -0.4], "RPBE": [-7.6, -6.9, -6.4], "range": [7.6, 6.9, 6.4], "range_without_RPBE": [0.0, 0.2, 0.4]}}}, "in_rev-vdW-DF2": {"apart": {"C2H4*": "C to 1 Rh (×2)", "CH2CH*": "C to 2 Rh; C to 1 Rh", "H*": "H to 3 Rh"}, "along_the_path": {"before": {"eV_against_the_top_on_the_structures_mesh": -0.44, "parting_C1–H2_Å": 1.12, "bonded": "C to 2 Rh; C to 1 Rh"}, "top": {"eV_against_the_top_on_the_structures_mesh": 0.0, "parting_C1–H2_Å": 1.64, "bonded": "C to 2 Rh; H to 1 Rh; C to 1 Rh"}, "after": {"eV_against_the_top_on_the_structures_mesh": -0.4, "parting_C1–H2_Å": 2.9, "bonded": "C to 2 Rh; H to 3 Rh; C to 1 Rh"}}, "at_the_top": {"bonds_to_the_slab_Å": {"C1–Rh(s)": [2.09, 2.09], "H2–Rh(s)": [1.6], "C4–Rh(s)": [2.1]}, "own_bonds_Å": {"C1–H3": 1.1, "C1–C4": 1.46, "C4–H5": 1.1, "C4–H6": 1.1}, "bader_charge_e": -0.1, "bader_charges_e": {"C1": -0.21, "H2": 0.02, "H3": 0.08, "C4": -0.09, "H5": 0.05, "H6": 0.05}, "work_function_eV": {"the_layer_alone": 5.79, "with_it": 5.31}, "wavenumbers_cm-1": "737i 164 217 316 458 483 513 633 811 927 975 1057 1110 1376 1932 2940 2951 3019", "to_the_nearest_spectators_Å": ["H6–C(l) 2.95", "H3–C(l) 3.19", "H2–C(l) 3.29"], "structure_Å": "C1 0.00 0.00 1.65; H2 -1.52 0.63 1.69; H3 0.34 0.75 2.39; C4 -0.08 -1.42 2.01; H5 -1.02 -1.77 2.46; H6 0.81 -1.82 2.52; Rh(s) 1.27 0.31 0.02; Rh(s) -1.35 0.39 0.11; Rh(s) -0.06 -2.00 0.00; C(l) 2.66 -3.54 1.00; C(l) 1.30 3.45 0.98; C(l) -4.04 -1.37 1.01"}}, "doubts": ["The barrier to getting through the layer from the gas has no estimate here, and may be what limits this step."], "run_times": ["a search for a fragment's layers with the learned potential PET-MAD (78 atoms): 1,250 s on 16 vCPUs (AMD EPYC).", "anneals by molecular dynamics, and relaxations with a learned potential, and not DFT (68 atoms): 136 s on one shared H100.", "relaxations with a learned potential, and not DFT (68 atoms): 1 s on one shared H100.", "rev-vdW-DF2 relaxation of a slab in our DFT code, 4 runs (68 atoms): 26 to 57 s each on 16 vCPUs (AMD EPYC).", "rev-vdW-DF2 single point on a slab in our DFT code, with a search for lower electronic states, 3 runs (68 to 74 atoms): 28 to 254 s each on 16 vCPUs (AMD EPYC).", "a search for a fragment's poses with the learned potential PET-MAD (70 atoms): 97 s on 16 vCPUs (AMD EPYC).", "a search for a step's saddles with the learned potential PET-MAD, 2 runs (70 to 74 atoms): 519 to 1,230 s each on 16 vCPUs (AMD EPYC).", "a search for a fragment's poses among spectators with the learned potential PET-MAD (74 atoms): 222 s on 16 vCPUs (Intel Xeon).", "rev-vdW-DF2 search for a saddle and its ends in our DFT code, with the learned potential PET-MAD choosing the steps (74 atoms): 1,020 s on 16 vCPUs (Intel Xeon).", "r²SCAN+rVV10 single point on a slab in our DFT code, with a search for lower electronic states, 2 runs (68 to 74 atoms): 116 to 192 s each on 16 vCPUs (AMD EPYC, Intel Xeon).", "optB88-vdW single point on a slab in our DFT code, with a search for lower electronic states, 2 runs (68 to 74 atoms): 49 to 165 s each on 16 vCPUs (AMD EPYC, Intel Xeon).", "RPBE single point on a slab in our DFT code, with a search for lower electronic states, 2 runs (68 to 74 atoms): 29 to 38 s each on 16 vCPUs (AMD EPYC).", "rev-vdW-DF2 force constants of an adsorbate by finite differences in our DFT code (74 atoms): 480 s on 16 vCPUs (AMD EPYC)."]}